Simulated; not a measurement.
{"formula": "Ti10FeAs5", "space_group": "I422", "property": "orbital make-up of the electronic states", "method": {"name": "r²SCAN, with Löwdin's projections of the states", "program": "our DFT code", "known_error": "In our tests on 61 crystals, our DFT code and VASP agreed within 0.05 eV on a centre and 1 point on a share nine times in ten, but another choice of orbitals often changes a share by 10 to 60% of itself, and typically moves a centre by 0.1 eV, or by 0.3 for an early metal's d and 0.7 for a metal's p."}, "notes": ["Our DFT code projects the states on free atoms' orbitals, made orthogonal by Löwdin's method, and our own script averages over energy, so counts and shares are approximate.", "A shell's centre is the mean energy of the middle 80% of its filled states, over all its element's atoms, and its marks are the means around their 10% and 90% points. Its count includes its share of the bonds, so a formally empty shell has one too.", "Energies are from the Fermi level, and states are counted down to −12 eV, or −17 for Ti 3d, As 4s and As 4p. A shell may have gaps between its marks, so its centre is a mean and needn't be a level. Weight in a distant band can pull a mark far out, and the centre too.", "Densities of states are of both spins, and are converged to about 5%, except beside narrow peaks and in dips. Those at the Fermi level are averaged over about 0.1 eV, so beside a steep edge they take in its tail.", "The rest of the states lies in shells that aren't named, such as most elements' outer s, or in no orbital, as between the atoms. Most metals' empty p shells aren't projected on, so their neighbours' counts and shares take in part of that weight.", "The remaining notes are on the crystal's structure and ground state.", "r²SCAN puts the magnetic metals Cr, Fe and Co too low in energy beside many of their compounds, so one that has been made can seem unstable, most of all where that element is among its competing phases.", "r²SCAN can give a metal moments that are too large, or that the real one lacks, and can choose the wrong order."], "structure": {"cell": {"a": 9.901, "c": 5.034}, "sites": [["Ti", "4c", 0, 0.5, 0], ["Ti", "16k", 0.078, 0.2167, 0.2465], ["Fe", "2a", 0, 0, 0], ["As", "2b", 0, 0, 0.5], ["As", "8j", 0.1611, 0.6611, 0.25]], "relaxed_in": "r²SCAN", "starting_structure": "a calculated one, made by putting other elements into a structure from the Materials Project or the Crystallography Open Database and relaxing it with the learned potential PET-OMat"}, "values": {"filled_shells": {"Ti 3d": {"electrons_per_atom": 3.0, "centre_eV": -1.63, "lower_mark_eV": -5.0, "upper_mark_eV": -0.3}, "Fe 3d": {"electrons_per_atom": 6.8, "centre_eV": -2.25, "lower_mark_eV": -3.7, "upper_mark_eV": -0.7}, "As 4s": {"electrons_per_atom": 1.5, "centre_eV": -12.09, "lower_mark_eV": -12.8, "upper_mark_eV": -10.1}, "As 4p": {"electrons_per_atom": 3.9, "centre_eV": -4.27, "lower_mark_eV": -5.9, "upper_mark_eV": -2.6}}, "states_at_the_fermi_level_per_eV_per_atom": 0.65, "mean_states_per_eV_per_atom_in_ranges_from_the_fermi_level": {"−1.5 to 0 eV": 0.96, "−0.3 to 0 eV": 0.81, "0 to 0.3 eV": 0.57, "0 to 1.5 eV": 0.76}, "shares_at_the_fermi_level_percent": {"Ti 3d": 83, "Fe 3d": 7, "As 4p": 3, "the rest": 7}, "states_at_the_fermi_level_per_eV_per_atom_of_its_element": {"Ti 3d": 0.86, "Fe 3d": 0.75, "As 4s": 0.006, "As 4p": 0.056}}, "ground_state": {"method": "r²SCAN", "program": "our DFT code", "energy_above_hull_meV_per_atom": 36, "magnetic_order": "antiferromagnetic"}, "notes_on_the_results": {"notes": ["Within 1.5 eV of the Fermi level the density of states, per eV and atom and averaged over about 0.1 eV, is highest (1.39) at −0.85 eV. It stays above half of that from −1.28 to −0.08 eV. Within 1.5 eV of the Fermi level it is lowest (0.44) at −1.45 eV."]}, "run_times": {"this_property": ["Our DFT code, r²SCAN single point with density of states (32 atoms, 192 k-points, 980-point k-mesh for the density of states, spin-polarised): 11 min on 16 vCPUs (AMD EPYC)."]}}